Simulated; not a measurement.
{"formula": "BaNd2CuO5", "space_group": "P4/mbm", "property": "the electronic and static permittivities, Born charges and optical vibrations at Γ", "method": {"name": "the dielectric response, starting from the crystal as relaxed in PBE0", "program": "Our DFT code and perhaps", "as_run": ["Our DFT code calculated the response to a field and the vibrations at Γ by perturbation theory in PBE0, for the relaxed crystal, in its magnetic order. The force constants come from a coarser k-mesh than usual, on which soft polar vibrations come out too soft."], "in_general": "Perturbation theory gives the electronic permittivity and, except in most magnets, the Born charges. Where it can't take the ground state's functional, another stands in. Harmonic vibrations give the ions' part. Against measurements, r²SCAN's electronic permittivity was typically 5% off (HSE06's 2%), at worst 31% high or 66% low, and the top frequency 3%. Across 120 crystals, r²SCAN's static permittivity was typically 4% off below 20, and 21% above. Our DFT code gives the electrons' response and force constants. A repeat uses VASP. Our own scripts take slopes where runs give only forces or Berry phases, impose symmetry and sum rules, find the modes, and apply Gonze and Lee's formulas.", "caveats": ["Our PAW files hold the 4f electrons of Nd in the core, as those of a trivalent ion, so its 4f moments and levels are left out unless a method treats that shell by name."]}, "notes": ["Our DFT code calculated the response to a field and the vibrations at Γ by perturbation theory in PBE0, for the relaxed crystal, in its magnetic order. The force constants come from a coarser k-mesh than usual, on which soft polar vibrations come out too soft."], "caution": "Some of these results are doubtful; see the notes after them.", "structure": {"cell": {"a": 6.71, "c": 5.822}, "sites": [["Ba", "2a", 0, 0, 0], ["Nd", "4h", 0.1728, 0.6728, 0.5], ["Cu", "2d", 0, 0.5, 0], ["O", "2b", 0, 0, 0.5], ["O", "8k", 0.3613, 0.8613, 0.2417]], "relaxed_in": "PBE0", "starting_structure": "a measured one from the Crystallography Open Database"}, "values": {"electronic_permittivity": null, "static_permittivity": null, "refractive_index": null, "birefringence": null, "lowest_optical_vibration_at_Γ_in_cm⁻¹": null, "highest_vibration_at_Γ_without_the_longitudinal_shift_in_cm⁻¹": null, "highest_vibration_at_Γ_with_the_longitudinal_shift_in_cm⁻¹": null}, "notes_on_the_results": {"notes": ["This tool's values are printed only as calculated, and are too unsure to count as results. The response to a field didn't converge with the k-points of our usual mesh, and a run on a finer one gave no result.", "Electronic permittivity ε∞, with the ions held: 4.37 in the plane of a and b and 4.47 along c, with a mean of 4.41. Well below the gap and above the vibrations, the mean gives a refractive index of 2.099, and the birefringence is 0.023, with the higher index for a field along c.", "Born charges in e, as means over directions: Ba +2.77, Nd +3.99 (principal values +3.59, +3.86 and +4.54), Cu +1.65 (principal values +0.38, +1.95 and +2.63), O1 −2.64 (principal values −2.93, −2.93 and −2.05), O2 −2.44 (principal values −3.07, −2.15 and −2.11).", "Static permittivity, with the ions free and the cell held: 22.0 in the plane of a and b and 22.2 along c, with a mean of 22.1. Of the 17.7 that the ions add to the mean, 3.92 comes from the vibration at 147 cm⁻¹ (kinetic energy 61% Cu, 23% O and 13% Nd), 3.45 from that at 95 cm⁻¹ (71% Ba and 14% O) and 2.80 from that at 251 cm⁻¹ (65% O and 33% Cu). The lowest vibration that adds 0.1 or more is at 91 cm⁻¹ (72% Ba and 24% Nd), and adds 1.11. The polar vibrations' mean frequency, weighted by what each adds and taken over inverse squares, is 144 cm⁻¹.", "Optical vibrations at Γ, without the longitudinal shift, run from 84 to 667 cm⁻¹, and number 51. The lowest one's kinetic energy is 74% Ba and 26% O, and the highest one's 99% O. With the field that a long polar wave brings, the polar vibrations reach 655 cm⁻¹ at most, so the highest frequency is still the 667 of one that isn't polar."], "on_the_method": {"caveats": ["This tool's values are printed only as calculated, and are too unsure to count as results."]}}, "run_times": {"this_calculation": ["Our DFT code, PBE0 DFPT Γ-point phonons with their ground state (18 atoms, 3×3×3 k-mesh, spin-polarised): 13 min on 32 vCPUs (AMD EPYC).", "Our DFT code, PBE0 single point (18 atoms, 3×3×3 k-mesh, spin-polarised): 2.5 min on 16 vCPUs (Intel Xeon).", "Our DFT code, PBE0 DFPT permittivity and Born charges with their ground state (18 atoms, 3×3×3 k-mesh, spin-polarised): 3.1 min on 32 vCPUs (AMD EPYC).", "Our DFT code, PBE0 DFPT permittivity and Born charges with their ground state, unfinished (18 atoms, 5×5×5 k-mesh, spin-polarised): 10 h on 32 vCPUs (Intel Xeon).", "Together these used 329 vCPU-hours."]}}